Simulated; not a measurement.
{"formula": "HfPt3", "space_group": "P6_3/mmc", "property": "phonon spectrum", "method": {"name": "harmonic phonons by finite displacements in r²SCAN", "program": "The DFT code for the forces and phonopy 4.13 for the interpolation, with our own scripts for the force constants and sums", "known_error": "In our tests on crystals that r²SCAN makes metals without moments, the entropy at 298 K was typically 2% from the measured one and at worst 13% too low (13 crystals), the highest optical frequency at Γ, without any longitudinal shift, typically 4% and at worst 14% (14), and the zone's boundary wasn't tested."}, "notes": ["The force constants are from frozen waves at 4 distinct wavevectors, on a superlattice that is at least 11 Å across.", "The electrons are smeared by 0.15 eV, which weakens any anomaly that comes from the Fermi surface.", "The sums over the modes are given whether or not the crystal survives to each temperature, and leave out anharmonicity, thermal expansion and the electrons' part.", "The k-points can move a metal's low modes far: in our tests a denser mesh raised one by half in one metal, and made a large imaginary one real in another.", "An instability that the Fermi surface causes between the calculated wavevectors could be missed, as could a weak one to a uniform strain.", "The Debye temperature is that of a Debye spectrum with the same mean frequency, and can lie far from the usual one, which rests on the sound waves.", "The dispersion's lines are in the reciprocal axes of the conventional cell, and run from Γ up to the wave that doubles the primitive cell. A point with * is interpolated, which is least sure for the lowest branches, and can make a real mode imaginary.", "The values leave out spin–orbit coupling."], "structure": {"cell": {"a": 5.667, "c": 9.258}, "sites": [["Hf", "2a", 0, 0, 0], ["Hf", "2c", "1/3", "2/3", 0.25], ["Pt", "6g", 0.5, 0, 0], ["Pt", "6h", 0.8304, 0.6608, 0.25]], "relaxed_in": "r²SCAN", "starting_structure": "a measured one from the Crystallography Open Database"}, "values": {"has_imaginary_modes": false, "highest_frequency_cm-1": 184, "optical_frequencies_at_gamma_cm-1": [64, 64, 74, 74, 85, 87, 87, 89, 93, 93, 96, 98, 98, 104, 109, 109, 110, 110, 111, 111, 119, 119, 119, 120, 122, 124, 124, 128, 128, 132, 136, 146, 150, 150, 154, 154, 160, 165, 165, 167, 167, 169, 175, 183, 183], "frequencies_at_zone_boundary_cm-1": {"A": [38, 38, 38, 38, 79, 79, 85, 85, 85, 85, 89, 89, 93, 93, 93, 93, 103, 103, 112, 112, 112, 112, 114, 114, 114, 114, 116, 116, 122, 122, 122, 122, 137, 137, 159, 159, 159, 159, 163, 163, 163, 163, 163, 163, 171, 171, 184, 184], "M": [68, 70, 70, 71, 84, 85, 89, 98, 98, 98, 99, 100, 103, 107, 107, 108, 109, 109, 111, 111, 112, 112, 120, 123, 123, 126, 127, 129, 131, 134, 135, 135, 137, 146, 148, 148, 148, 150, 151, 151, 157, 158, 160, 161, 162, 166, 170, 172], "L": [77, 77, 78, 78, 78, 78, 82, 82, 94, 94, 99, 99, 102, 102, 109, 109, 112, 112, 112, 112, 121, 121, 123, 123, 124, 124, 130, 130, 130, 130, 135, 135, 139, 139, 148, 148, 150, 150, 153, 153, 154, 154, 157, 157, 168, 168, 171, 171]}, "dispersion_cm-1": {"(ζ, 0, 0)": {"ζ = 0": [0, 0, 0, 64, 64, 74, 74, 85, 87, 87, 89, 93, 93, 96, 98, 98, 104, 109, 109, 110, 110, 111, 111, 119, 119, 119, 120, 122, 124, 124, 128, 128, 132, 136, 146, 150, 150, 154, 154, 160, 165, 165, 167, 167, 169, 175, 183, 183], "ζ = 1/4*": [37, 40, 72, 75, 82, 82, 85, 87, 88, 92, 94, 97, 97, 97, 101, 105, 107, 109, 109, 112, 112, 113, 113, 114, 118, 120, 122, 123, 126, 128, 129, 137, 141, 142, 146, 147, 150, 151, 154, 156, 160, 163, 163, 166, 166, 170, 177, 178], "ζ = 1/2": [68, 70, 70, 71, 84, 85, 89, 98, 98, 98, 99, 100, 103, 107, 107, 108, 109, 109, 111, 111, 112, 112, 120, 123, 123, 126, 127, 129, 131, 134, 135, 135, 137, 146, 148, 148, 148, 150, 151, 151, 157, 158, 160, 161, 162, 166, 170, 172]}, "(ζ, ζ, 0)": {"ζ = 0": [0, 0, 0, 64, 64, 74, 74, 85, 87, 87, 89, 93, 93, 96, 98, 98, 104, 109, 109, 110, 110, 111, 111, 119, 119, 119, 120, 122, 124, 124, 128, 128, 132, 136, 146, 150, 150, 154, 154, 160, 165, 165, 167, 167, 169, 175, 183, 183], "ζ = 1/3*": [76, 76, 80, 85, 86, 86, 89, 92, 92, 95, 98, 99, 99, 102, 102, 107, 108, 111, 111, 118, 119, 119, 120, 122, 122, 126, 131, 131, 139, 139, 140, 140, 140, 142, 142, 143, 149, 151, 151, 153, 153, 155, 160, 161, 164, 164, 165, 165], "ζ = 1/2": [68, 70, 70, 71, 84, 85, 89, 98, 98, 98, 99, 100, 103, 107, 107, 108, 109, 109, 111, 111, 112, 112, 120, 123, 123, 126, 127, 129, 131, 134, 135, 135, 137, 146, 148, 148, 148, 150, 151, 151, 157, 158, 160, 161, 162, 166, 170, 172]}, "(0, 0, ζ)": {"ζ = 0": [0, 0, 0, 64, 64, 74, 74, 85, 87, 87, 89, 93, 93, 96, 98, 98, 104, 109, 109, 110, 110, 111, 111, 119, 119, 119, 120, 122, 124, 124, 128, 128, 132, 136, 146, 150, 150, 154, 154, 160, 165, 165, 167, 167, 169, 175, 183, 183], "ζ = 1/4*": [20, 20, 41, 54, 54, 79, 79, 89, 89, 89, 91, 91, 92, 92, 97, 97, 109, 109, 109, 111, 111, 111, 112, 112, 114, 117, 117, 120, 123, 123, 125, 125, 126, 139, 154, 154, 156, 157, 157, 161, 163, 163, 166, 166, 170, 173, 183, 184], "ζ = 1/2": [38, 38, 38, 38, 79, 79, 85, 85, 85, 85, 89, 89, 93, 93, 93, 93, 103, 103, 112, 112, 112, 112, 114, 114, 114, 114, 116, 116, 122, 122, 122, 122, 137, 137, 159, 159, 159, 159, 163, 163, 163, 163, 163, 163, 171, 171, 184, 184]}}, "density_of_states": {"bin_width_cm-1": 10, "percent_of_modes": [0, 0, 0, 0, 1, 1, 2, 3, 8, 10, 11, 13, 10, 8, 6, 13, 9, 3, 1]}, "mean_frequency_cm-1": 121, "mean_frequency_by_element_cm-1": {"Hf": 123, "Pt": 121}, "debye_temperature_of_the_mean_frequency_K": 233, "widest_gap_cm-1": 0, "zero_point_energy_meV_per_atom": 22.6, "vibrational_free_energy_meV_per_atom": {"50 K": 22, "100 K": 17, "200 K": -7, "298 K": -43, "600 K": -197, "1000 K": -461}, "vibrational_entropy_J_per_K_mol_atoms": {"50 K": 4.5, "100 K": 15.1, "200 K": 30.1, "298 K": 39.6, "600 K": 56.8, "1000 K": 69.5}, "isochoric_heat_capacity_J_per_K_mol_atoms": {"50 K": 10.3, "100 K": 19.3, "200 K": 23.3, "298 K": 24.2, "600 K": 24.8, "1000 K": 24.9}, "isochoric_specific_heat_at_298_K_J_per_g_K": 0.127, "mean_on_site_force_constant_N_per_m": {"Hf": 166, "Pt": 180}, "rms_displacement_along_one_axis_at_298_K_Å": {"Hf": 0.059, "Pt": 0.06}, "rms_displacement_along_one_axis_at_0_K_Å": {"Hf": 0.029, "Pt": 0.028}, "rms_displacement_by_axis_at_298_K_Å": {"Hf": {"c": 0.061, "perpendicular to c": 0.059}, "Pt": {"c": 0.06, "perpendicular to c": 0.059}}}, "ground_state": {"method": "r²SCAN", "program": "dft", "energy_above_hull_meV_per_atom": 0, "magnetic_order": "none"}, "notes_on_the_results": {"notes": ["The zone's boundary is listed only where a wave doubles the cell. The softest mode there has 77% of its kinetic energy on Pt and 23% on Hf, and moves the atoms mostly perpendicular to c.", "The spectrum has no gap wider than 6 cm⁻¹."]}, "run_times": {"this_property": ["r²SCAN single point, 29 runs: from 17 s (16 atoms, 600 k-points) to 8.1 min (32 atoms, 300 k-points) on 16 vCPUs (AMD EPYC), summing to 1.7 h.", "phonopy, phonon spectrum and thermal properties from given force constants (16 atoms): 2 s on 4 vCPUs (AMD EPYC).", "phonopy, phonon density of states from given force constants (16 atoms): 2 s on 4 vCPUs (AMD EPYC).", "phonopy, phonon dispersion from given force constants (16 atoms): 2 s on 4 vCPUs (AMD EPYC).", "Together these used 28 vCPU-hours."]}}